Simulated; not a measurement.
{"formula": "Ti2TaAlC2", "space_group": "P6_3/mmc", "property": "orbital make-up of the electronic states", "method": {"name": "r²SCAN, with Löwdin's projections of the states", "program": "our DFT code", "known_error": "In our tests on 61 crystals, our DFT code and VASP agreed within 0.05 eV on a centre and 1 point on a share nine times in ten, but another choice of orbitals often changes a share by 10 to 60% of itself, and typically moves a centre by 0.1 eV, or by 0.3 for an early metal's d and 0.7 for a metal's p."}, "notes": ["Our DFT code projects the states on free atoms' orbitals, made orthogonal by Löwdin's method, and our own script averages over energy, so counts and shares are approximate.", "A shell's centre is the mean energy of the middle 80% of its filled states, over all its element's atoms, and its marks are the means around their 10% and 90% points. Its count includes its share of the bonds, so a formally empty shell has one too.", "Energies are from the Fermi level, and states are counted down to −17 eV. A shell may have gaps between its marks, so its centre is a mean and needn't be a level. Weight in a distant band can pull a mark far out, and the centre too.", "Densities of states are of both spins, and are converged to about 5%, except beside narrow peaks and in dips. Those at the Fermi level are averaged over about 0.1 eV, so beside a steep edge they take in its tail.", "The rest of the states lies in shells that aren't named, such as most elements' outer s, or in no orbital, as between the atoms. Most metals' empty p shells aren't projected on, so their neighbours' counts and shares take in part of that weight.", "These states are calculated without spin–orbit coupling, which would split Ta 5d."], "structure": {"cell": {"a": 3.102, "c": 18.639}, "sites": [["Ti", "4f", "1/3", "2/3", 0.1298], ["Ta", "2a", 0, 0, 0], ["Al", "2b", 0, 0, 0.25], ["C", "4f", "1/3", "2/3", 0.5716]], "relaxed_in": "r²SCAN", "starting_structure": "a calculated one from the Open Quantum Materials Database"}, "values": {"filled_shells": {"Ti 3d": {"electrons_per_atom": 2.8, "centre_eV": -2.58, "lower_mark_eV": -6.6, "upper_mark_eV": -0.5}, "Ta 5d": {"electrons_per_atom": 3.8, "centre_eV": null, "lower_mark_eV": null, "upper_mark_eV": -1.2}, "Al 3p": {"electrons_per_atom": 2.3, "centre_eV": -2.57, "lower_mark_eV": -6.3, "upper_mark_eV": -0.9}, "C 2p": {"electrons_per_atom": 3.3, "centre_eV": -4.21, "lower_mark_eV": -6.1, "upper_mark_eV": -2.6}}, "states_at_the_fermi_level_per_eV_per_atom": 0.38, "mean_states_per_eV_per_atom_in_ranges_from_the_fermi_level": {"−1.5 to 0 eV": 0.41, "−0.3 to 0 eV": 0.34, "0 to 0.3 eV": 0.34, "0 to 1.5 eV": 0.44}, "shares_at_the_fermi_level_percent": {"Ti 3d": 65, "Ta 5d": 21, "Al 3p": 5, "C 2p": 3, "the rest": 5}, "states_at_the_fermi_level_per_eV_per_atom_of_its_element": {"Ti 3d": 0.75, "Ta 5d": 0.49, "Al 3p": 0.12, "C 2p": 0.039}}, "ground_state": {"method": "r²SCAN", "program": "our DFT code", "energy_above_hull_meV_per_atom": 0, "magnetic_order": "none"}, "notes_on_the_results": {"notes": ["Part of Ta 5d lies far down, among the s bands, which pull its lower mark down to −10.7 eV, and can pull its centre too, which comes out at −4.58 eV, so neither is given as a value.", "Within 1.5 eV of the Fermi level the density of states, per eV and atom and averaged over about 0.1 eV, is highest (0.83) at the upper end of that range. Within 1.5 eV of the Fermi level it is lowest (0.23) at −0.35 eV."]}, "run_times": {"this_property": ["Our DFT code, r²SCAN single point with density of states (12 atoms, 507 k-points, 2,304-point k-mesh for the density of states): 14 s on 16 vCPUs (AMD EPYC)."]}}